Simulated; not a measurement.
{"formula": "NaBN2H6", "space_group": "P2_1/c", "property": "spin–orbit splittings at the band edges", "method": {"name": "r²SCAN with spin–orbit coupling", "program": "dft", "known_error": "In our tests on 11 semiconductors with no atom heavier than tellurium, r²SCAN's split-off energies were typically 5% under the measured ones (in Carrier and Wei, arXiv:cond-mat/0403409), while its gaps are usually too narrow, and its spin splittings have had only one test against measurement (Sakano et al., arXiv:1205.3005)."}, "notes": ["The bands, and so the gap, were made self-consistent with spin–orbit coupling, with no atom moved.", "The crystal has an inversion, which with time reversal keeps every level twofold, so no band's spins are split.", "Coordinates of k are in the reciprocal axes of the conventional cell.", "The remaining notes are on the crystal's structure and ground state.", "The gap in r²SCAN is typically 20 to 30% too narrow, by our tests."], "values": {"r²SCAN_gap_without_the_coupling_eV": 4.88, "r²SCAN_gap_with_the_coupling_eV": 4.88, "valence_top_at": "near k = (0.08, 0.17, −0.08)", "conduction_bottom_at": "near k = (0.25, 0, −0.42)", "valence_spin_splitting_meV": 0, "valence_spin_splitting_coefficient_α_eV_Å": 0, "conduction_spin_splitting_meV": 0, "conduction_spin_splitting_coefficient_α_eV_Å": 0}, "structure": {"cell": {"a": 5.032, "b": 7.804, "c": 10.152, "beta": 116.59}, "sites": [["Na", "4e", 0.1423, 0.0921, 0.3278], ["B", "4e", 0.1556, 0.737, 0.9589], ["N", "4e", 0.0693, 0.6936, 0.5756], ["N", "4e", 0.3103, 0.6005, 0.692], ["H", "4e", 0.0652, 0.1775, 0.6453], ["H", "4e", 0.0989, 0.1074, 0.9686], ["H", "4e", 0.2671, 0.6498, 0.4117], ["H", "4e", 0.3427, 0.6228, 0.0126], ["H", "4e", 0.4298, 0.6872, 0.7713], ["H", "4e", 0.452, 0.5575, 0.652]], "relaxed_in": "r²SCAN", "starting_structure": "a measured one from the Crystallography Open Database"}, "ground_state": {"method": "r²SCAN", "program": "dft", "energy_above_hull_meV_per_atom": 218, "magnetic_order": "none"}, "notes_on_the_results": {"notes": ["Without the coupling, neither edge is a threefold level that lies clear of the other bands, so no split-off energy is given."]}, "run_times": {"this_property": ["r²SCAN+SOC single point with band energies (40 atoms, 36 k-points, with a search for the band edges over many further k-points): 14 s on 16 vCPUs (AMD EPYC)."]}}